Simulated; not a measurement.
{"series": "Ions by the loss of Cl from AlF₃₋ₙClₙ, in the gas", "what_changes": "the number of F ligands that Cl replaces, n", "about": "These values are gathered from the members' own records, and the series may have further members that aren't given here. A pair of members is compared in the methods that have both. The methods disagree on it if two put it in opposite orders, each by more than any stated margin, and it's otherwise too close to tell if one is within that margin. Signs are counted likewise. A percentage is null where the mean size is within the margin. Agreement between methods doesn't show that they're right.", "quantities": [{"quantity": "the threshold at 0 K of dissociative attachment, with the electron on what is lost, in eV", "methods_and_checks": ["A threshold is the least energy that an electron has to bring for the parts at rest, with no barrier or resonance calculated, and a negative one means that the step gives out energy. Single points in PySCF, in a triple-zeta basis with diffuse functions (quadruple zeta for CCSD(T)), on ωB97X-D3(BJ) structures, with a shared spin–orbit shift and, unless the value is vertical, zero-point energy. A member may never have been made. Each ion has the lowest form that any start reached. Other isomers weren't searched for, and may lie lower. Thresholds of attachment aren't checked against measurements."], "members": [{"member": "e⁻ + AlF2Cl → AlF2 + Cl⁻", "ωB97M-V": 1.46, "PBE0-D3(BJ)": 1.32, "r²SCAN-D4": 1.33, "B2GP-PLYP-D3(BJ)": 1.4, "CCSD(T)": 1.47}, {"member": "e⁻ + AlFCl2 → AlFCl + Cl⁻", "ωB97M-V": 1.44, "PBE0-D3(BJ)": 1.31, "r²SCAN-D4": 1.32, "B2GP-PLYP-D3(BJ)": 1.39, "CCSD(T)": 1.46}, {"member": "e⁻ + AlCl3 → AlCl2 + Cl⁻", "ωB97M-V": 1.42, "PBE0-D3(BJ)": 1.29, "r²SCAN-D4": 1.29, "B2GP-PLYP-D3(BJ)": 1.37, "CCSD(T)": 1.44}], "agreement": {"margin": 0.05, "all methods": {"on_each_member's_sign": {"agree": 3, "disagree": 0}, "on_each_pair's_order": {"agree": 0, "disagree": 0, "too_close_to_tell": 3}}, "PBE0-D3(BJ) against ωB97M-V": {"on_each_member's_sign": {"agree": 3, "disagree": 0}, "on_each_pair's_order": {"agree": 0, "disagree": 0, "too_close_to_tell": 3}, "mean_difference": -0.133, "mean_absolute_difference_as_percent_of_the_mean_size": 9.3, "mean_absolute_difference_in_changes_between_members_as_percent_of_their_mean_size": null}, "r²SCAN-D4 against ωB97M-V": {"on_each_member's_sign": {"agree": 3, "disagree": 0}, "on_each_pair's_order": {"agree": 0, "disagree": 0, "too_close_to_tell": 3}, "mean_difference": -0.127, "mean_absolute_difference_as_percent_of_the_mean_size": 8.8, "mean_absolute_difference_in_changes_between_members_as_percent_of_their_mean_size": null}, "B2GP-PLYP-D3(BJ) against ωB97M-V": {"on_each_member's_sign": {"agree": 3, "disagree": 0}, "on_each_pair's_order": {"agree": 0, "disagree": 0, "too_close_to_tell": 3}, "mean_difference": -0.0533, "mean_absolute_difference_as_percent_of_the_mean_size": 3.7, "mean_absolute_difference_in_changes_between_members_as_percent_of_their_mean_size": null}, "CCSD(T) against ωB97M-V": {"on_each_member's_sign": {"agree": 3, "disagree": 0}, "on_each_pair's_order": {"agree": 0, "disagree": 0, "too_close_to_tell": 3}, "mean_difference": 0.0167, "mean_absolute_difference_as_percent_of_the_mean_size": 1.2, "mean_absolute_difference_in_changes_between_members_as_percent_of_their_mean_size": null}}}, {"quantity": "the threshold at 0 K of dissociative ionisation, in eV", "methods_and_checks": ["A threshold is the least energy that an electron has to bring for the parts at rest, with no barrier or resonance calculated, and a negative one means that the step gives out energy. Single points in PySCF, in a triple-zeta basis with diffuse functions (quadruple zeta for CCSD(T)), on ωB97X-D3(BJ) structures, with a shared spin–orbit shift and, unless the value is vertical, zero-point energy. A member may never have been made. Each ion has the lowest form that any start reached. Other isomers weren't searched for, and may lie lower. The check that follows covers only the members that are marked as within it. On 16 measured thresholds of dissociative ionisation (of halomethanes, three hydrides and three carbonyls), ωB97M-V is off by a mean of 0.25 eV (2.1%), which passes the limit of 3% that was set beforehand, as do its trends."], "members": [{"member": "e⁻ + AlF2Cl → AlF2⁺ + Cl + 2 e⁻", "ωB97M-V": 13.62, "PBE0-D3(BJ)": 13.64, "r²SCAN-D4": 13.7, "B2GP-PLYP-D3(BJ)": 13.58, "CCSD(T)": 13.63}, {"member": "e⁻ + AlFCl2 → AlFCl⁺ + Cl + 2 e⁻", "ωB97M-V": 13.14, "PBE0-D3(BJ)": 13.15, "r²SCAN-D4": 13.23, "B2GP-PLYP-D3(BJ)": 13.1, "CCSD(T)": 13.17}, {"member": "e⁻ + AlCl3 → AlCl2⁺ + Cl + 2 e⁻", "ωB97M-V": 12.74, "PBE0-D3(BJ)": 12.75, "r²SCAN-D4": 12.82, "B2GP-PLYP-D3(BJ)": 12.69, "CCSD(T)": 12.79}], "agreement": {"margin": 0.05, "all methods": {"on_each_member's_sign": {"agree": 3, "disagree": 0}, "on_each_pair's_order": {"agree": 3, "disagree": 0}}, "PBE0-D3(BJ) against ωB97M-V": {"on_each_member's_sign": {"agree": 3, "disagree": 0}, "on_each_pair's_order": {"agree": 3, "disagree": 0}, "mean_difference": 0.0133, "mean_absolute_difference_as_percent_of_the_mean_size": 0.1, "mean_absolute_difference_in_changes_between_members_as_percent_of_their_mean_size": 1.1}, "r²SCAN-D4 against ωB97M-V": {"on_each_member's_sign": {"agree": 3, "disagree": 0}, "on_each_pair's_order": {"agree": 3, "disagree": 0}, "mean_difference": 0.0833, "mean_absolute_difference_as_percent_of_the_mean_size": 0.6, "mean_absolute_difference_in_changes_between_members_as_percent_of_their_mean_size": 1.1}, "B2GP-PLYP-D3(BJ) against ωB97M-V": {"on_each_member's_sign": {"agree": 3, "disagree": 0}, "on_each_pair's_order": {"agree": 3, "disagree": 0}, "mean_difference": -0.0433, "mean_absolute_difference_as_percent_of_the_mean_size": 0.3, "mean_absolute_difference_in_changes_between_members_as_percent_of_their_mean_size": 1.1}, "CCSD(T) against ωB97M-V": {"on_each_member's_sign": {"agree": 3, "disagree": 0}, "on_each_pair's_order": {"agree": 3, "disagree": 0}, "mean_difference": 0.03, "mean_absolute_difference_as_percent_of_the_mean_size": 0.2, "mean_absolute_difference_in_changes_between_members_as_percent_of_their_mean_size": 4.5}}}, {"quantity": "the threshold at 0 K of dissociative attachment, with the electron on what remains, in eV", "methods_and_checks": ["A threshold is the least energy that an electron has to bring for the parts at rest, with no barrier or resonance calculated, and a negative one means that the step gives out energy. Single points in PySCF, in a triple-zeta basis with diffuse functions (quadruple zeta for CCSD(T)), on ωB97X-D3(BJ) structures, with a shared spin–orbit shift and, unless the value is vertical, zero-point energy. A member may never have been made. Each ion has the lowest form that any start reached. Other isomers weren't searched for, and may lie lower. Thresholds of attachment aren't checked against measurements."], "members": [{"member": "e⁻ + AlF2Cl → AlF2⁻ + Cl", "ωB97M-V": 2.97, "PBE0-D3(BJ)": 2.95, "r²SCAN-D4": 3.13, "B2GP-PLYP-D3(BJ)": 3.03, "CCSD(T)": 3.0}, {"member": "e⁻ + AlFCl2 → AlFCl⁻ + Cl", "ωB97M-V": 2.75, "PBE0-D3(BJ)": 2.74, "r²SCAN-D4": 2.93, "B2GP-PLYP-D3(BJ)": 2.81, "CCSD(T)": 2.78}, {"member": "e⁻ + AlCl3 → AlCl2⁻ + Cl", "ωB97M-V": 2.58, "PBE0-D3(BJ)": 2.58, "r²SCAN-D4": 2.77, "B2GP-PLYP-D3(BJ)": 2.63, "CCSD(T)": 2.62}], "agreement": {"margin": 0.05, "all methods": {"on_each_member's_sign": {"agree": 3, "disagree": 0}, "on_each_pair's_order": {"agree": 3, "disagree": 0}}, "PBE0-D3(BJ) against ωB97M-V": {"on_each_member's_sign": {"agree": 3, "disagree": 0}, "on_each_pair's_order": {"agree": 3, "disagree": 0}, "mean_difference": -0.01, "mean_absolute_difference_as_percent_of_the_mean_size": 0.4, "mean_absolute_difference_in_changes_between_members_as_percent_of_their_mean_size": 5.1}, "r²SCAN-D4 against ωB97M-V": {"on_each_member's_sign": {"agree": 3, "disagree": 0}, "on_each_pair's_order": {"agree": 3, "disagree": 0}, "mean_difference": 0.177, "mean_absolute_difference_as_percent_of_the_mean_size": 6.4, "mean_absolute_difference_in_changes_between_members_as_percent_of_their_mean_size": 7.7}, "B2GP-PLYP-D3(BJ) against ωB97M-V": {"on_each_member's_sign": {"agree": 3, "disagree": 0}, "on_each_pair's_order": {"agree": 3, "disagree": 0}, "mean_difference": 0.0567, "mean_absolute_difference_as_percent_of_the_mean_size": 2.0, "mean_absolute_difference_in_changes_between_members_as_percent_of_their_mean_size": 2.6}, "CCSD(T) against ωB97M-V": {"on_each_member's_sign": {"agree": 3, "disagree": 0}, "on_each_pair's_order": {"agree": 3, "disagree": 0}, "mean_difference": 0.0333, "mean_absolute_difference_as_percent_of_the_mean_size": 1.2, "mean_absolute_difference_in_changes_between_members_as_percent_of_their_mean_size": 2.6}}}]}